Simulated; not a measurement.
{"formula": "YBC", "space_group": "C2/m", "property": "orbital make-up of the electronic states", "method": {"name": "r²SCAN, with Löwdin's projections of the states", "program": "our DFT code", "known_error": "In our tests on 61 crystals, our DFT code and VASP agreed within 0.05 eV on a centre and 1 point on a share nine times in ten, but another choice of orbitals often changes a share by 10 to 60% of itself, and typically moves a centre by 0.1 eV, or by 0.3 for an early metal's d and 0.7 for a metal's p."}, "notes": ["Our DFT code projects the states on free atoms' orbitals, made orthogonal by Löwdin's method, and our own script averages over energy, so counts and shares are approximate.", "A shell's centre is the mean energy of the middle 80% of its filled states, over all its element's atoms, and its marks are the means around their 10% and 90% points. Its count includes its share of the bonds, so a formally empty shell has one too.", "Energies are from the Fermi level, and states are counted down to −17 eV. A shell may have gaps between its marks, so its centre is a mean and needn't be a level. Weight in a distant band can pull a mark far out, and the centre too.", "Densities of states are of both spins, and are converged to about 5%, except beside narrow peaks and in dips. Those at the Fermi level are averaged over about 0.1 eV, so beside a steep edge they take in its tail.", "The rest of the states lies in shells that aren't named, such as most elements' outer s, or in no orbital, as between the atoms. Most metals' empty p shells aren't projected on, so their neighbours' counts and shares take in part of that weight.", "The d shell of Y is wide enough to take in part of the neighbours' states, so its weight in the filled states and at the Fermi level can be too high."], "structure": {"cell": {"a": 12.998, "b": 3.611, "c": 3.622, "beta": 96.07}, "sites": [["Y", "4i", 0.1511, 0, 0.2037], ["B", "4i", 0.4464, 0, 0.3687], ["C", "4i", 0.3363, 0, 0.2882]], "relaxed_in": "r²SCAN", "starting_structure": "a calculated one from the Alexandria database"}, "values": {"filled_shells": {"Y 4d": {"electrons_per_atom": 1.8, "centre_eV": null, "lower_mark_eV": null, "upper_mark_eV": -0.8}, "B 2p": {"electrons_per_atom": 2.4, "centre_eV": null, "lower_mark_eV": null, "upper_mark_eV": -1.6}, "C 2p": {"electrons_per_atom": 3.3, "centre_eV": -3.47, "lower_mark_eV": -5.7, "upper_mark_eV": -1.8}}, "states_at_the_fermi_level_per_eV_per_atom": 0.21, "mean_states_per_eV_per_atom_in_ranges_from_the_fermi_level": {"−1.5 to 0 eV": 0.21, "−0.3 to 0 eV": 0.18, "0 to 0.3 eV": 0.24, "0 to 1.5 eV": 0.25}, "shares_at_the_fermi_level_percent": {"Y 4d": 49, "B 2p": 24, "C 2p": 22, "the rest": 5}, "states_at_the_fermi_level_per_eV_per_atom_of_its_element": {"Y 4d": 0.3, "B 2p": 0.15, "C 2p": 0.14}}, "ground_state": {"method": "r²SCAN", "program": "our DFT code", "energy_above_hull_meV_per_atom": 26, "magnetic_order": "none"}, "notes_on_the_results": {"notes": ["Part of Y 4d lies far down, among the s bands, which pull its lower mark down to −10.2 eV, and can pull its centre too, which comes out at −3.49 eV, so neither is given as a value.", "Part of B 2p lies far down, among the s bands, which pull its lower mark down to −10.4 eV, and can pull its centre too, which comes out at −4.76 eV, so neither is given as a value.", "Within 1.5 eV of the Fermi level the density of states, per eV and atom and averaged over about 0.1 eV, is highest (0.40) at −1.20 eV. It stays above half of that from −1.38 to −0.88 eV. Within 1.5 eV of the Fermi level it is lowest (0.12) at the lower end of that range."]}, "run_times": {"this_property": ["Our DFT code, r²SCAN single point with density of states (6 atoms, 10×10×10 k-mesh, 6,498-point k-mesh for the density of states): 22 s on 16 vCPUs (AMD EPYC)."]}}